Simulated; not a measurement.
{"formula": "SrTa2O6", "space_group": "Pnma", "property": "phonon spectrum", "method": {"name": "harmonic phonons by finite displacements in r²SCAN", "program": "The DFT code for the forces and phonopy 4.13 for the interpolation, with our own scripts for the force constants and sums", "known_error": "In our tests of r²SCAN on insulators without moments, the highest optical frequency at Γ, without any longitudinal shift, was typically 1.3% from the measured one (91 crystals) and the entropy at 298 K 1.2% (62), with nine in ten within about 6 and 4%, but one soft polar mode was 30% too low."}, "notes": ["The force constants are from frozen waves at 8 distinct wavevectors, on a superlattice that is at least 11 Å across.", "The LO–TO splitting is from Born charges and ε∞ found by perturbation theory with r²SCAN.", "The sums over the modes are given whether or not the crystal survives to each temperature, and leave out anharmonicity and thermal expansion.", "An instability between the calculated wavevectors could be missed, as could a weak one to a uniform strain.", "The Debye temperature is that of a Debye spectrum with the same mean frequency, and can lie far from the usual one, which rests on the sound waves.", "The dispersion's lines are in the reciprocal axes of the conventional cell, and run from Γ up to the wave that doubles the primitive cell. A point with * is interpolated, which is least sure for the lowest branches, and can make a real mode imaginary. At ζ = 0 the longitudinal modes have their shift for that direction. Only the lowest and the highest modes are listed, and … stands for the rest.", "Wavevectors q are in the reciprocal axes of the conventional cell.", "The values leave out spin–orbit coupling.", "The remaining notes are on the crystal's structure and ground state.", "In a wide-gap oxide of Ti, V, Nb, Ta, Mo or W, the gap in r²SCAN is typically 0 to 15% below the measured edge of absorption, by our tests."], "values": {"has_imaginary_modes": false, "highest_frequency_cm-1": 911, "optical_frequencies_at_gamma_cm-1": [44, 45, 51, 67, 80, 92, 93, 96, 100, 104, 105, 106, 119, 127, 138, 138, 139, 139, 159, 162, 164, 165, 165, 169, 169, 173, 176, 191, 193, 193, 197, 197, 201, 201, 204, 217, 224, 230, 248, 256, 258, 258, 269, 276, 280, 300, 309, 313, 314, 319, 322, 324, 331, 334, 338, 338, 351, 353, 360, 362, 364, 367, 378, 381, 383, 394, 408, 419, 419, 422, 431, 443, 453, 457, 457, 460, 465, 467, 478, 488, 492, 506, 507, 527, 531, 531, 553, 554, 617, 630, 631, 640, 640, 642, 644, 654, 677, 678, 728, 842, 860, 874, 876, 899, 911], "frequencies_at_zone_boundary_cm-1": {"q = (1/2, 0, 0)": [36, 36, 47, 47, 48, 48, 80, 80, 93, 93, 98, 98, 112, 112, 114, 114, 116, 116, 136, 136, 142, 142, 161, 161, 167, 167, 174, 174, 180, 180, 193, 193, 197, 197, 206, 206, 216, 216, 228, 228, 234, 234, 257, 257, 274, 274, 293, 293, 305, 305, 319, 319, 324, 324, 329, 329, 333, 333, 348, 348, 356, 356, 371, 371, 378, 378, 379, 379, 405, 405, 419, 419, 434, 434, 450, 450, 458, 458, 461, 461, 482, 482, 490, 490, 515, 515, 528, 528, 549, 549, 621, 621, 637, 637, 642, 642, 649, 649, 676, 676, 724, 724, 867, 867, 876, 876, 906, 906], "q = (0, 0, 1/2)": [48, 48, 54, 54, 71, 71, 81, 81, 84, 84, 97, 97, 114, 114, 115, 115, 123, 123, 125, 125, 151, 151, 153, 153, 158, 158, 174, 174, 183, 183, 199, 199, 200, 200, 208, 208, 220, 220, 220, 220, 232, 232, 253, 253, 257, 257, 273, 273, 303, 303, 315, 315, 325, 325, 334, 334, 335, 335, 342, 342, 351, 351, 359, 359, 374, 374, 390, 390, 403, 403, 411, 411, 436, 436, 448, 448, 465, 465, 472, 472, 492, 492, 502, 502, 519, 519, 538, 538, 547, 547, 591, 591, 616, 616, 629, 629, 635, 635, 643, 643, 815, 815, 822, 822, 883, 883, 893, 893], "q = (1/2, 0, 1/2)": [48, 48, 54, 54, 67, 67, 78, 78, 90, 90, 108, 108, 119, 119, 119, 119, 121, 121, 134, 134, 136, 136, 145, 145, 154, 154, 187, 187, 195, 195, 198, 198, 199, 199, 206, 206, 216, 216, 222, 222, 239, 239, 250, 250, 252, 252, 277, 277, 303, 303, 305, 305, 315, 315, 332, 332, 336, 336, 349, 349, 359, 359, 362, 362, 364, 364, 389, 389, 404, 404, 415, 415, 429, 429, 450, 450, 470, 470, 472, 472, 485, 485, 500, 500, 520, 520, 535, 535, 546, 546, 593, 593, 617, 617, 633, 633, 635, 635, 639, 639, 815, 815, 822, 822, 883, 883, 892, 892], "q = (0, 1/2, 0)": [51, 51, 69, 69, 86, 86, 88, 88, 104, 104, 122, 122, 124, 124, 130, 130, 144, 144, 156, 156, 158, 158, 164, 164, 167, 167, 171, 171, 175, 175, 178, 178, 192, 192, 197, 197, 217, 217, 237, 237, 249, 249, 258, 258, 262, 262, 267, 267, 284, 284, 294, 294, 314, 314, 335, 335, 340, 340, 354, 354, 360, 360, 385, 385, 390, 390, 406, 406, 411, 411, 424, 424, 430, 430, 443, 443, 449, 449, 457, 457, 479, 479, 481, 481, 519, 519, 554, 554, 594, 594, 595, 595, 644, 644, 646, 646, 656, 656, 660, 660, 810, 810, 854, 854, 871, 871, 892, 892], "q = (1/2, 1/2, 0)": [73, 73, 73, 73, 89, 89, 89, 89, 109, 109, 109, 109, 135, 135, 135, 135, 139, 139, 139, 139, 155, 155, 155, 155, 171, 171, 171, 171, 178, 178, 178, 178, 197, 197, 197, 197, 235, 235, 235, 235, 253, 253, 253, 253, 260, 260, 260, 260, 291, 291, 291, 291, 324, 324, 324, 324, 349, 349, 349, 349, 366, 366, 366, 366, 403, 403, 403, 403, 419, 419, 419, 419, 436, 436, 436, 436, 454, 454, 454, 454, 479, 479, 479, 479, 542, 542, 542, 542, 594, 594, 594, 594, 646, 646, 646, 646, 657, 657, 657, 657, 825, 825, 825, 825, 887, 887, 887, 887], "q = (0, 1/2, 1/2)": [78, 78, 79, 79, 88, 88, 93, 93, 97, 97, 102, 102, 115, 115, 126, 126, 137, 137, 148, 148, 162, 162, 167, 167, 171, 171, 174, 174, 177, 177, 180, 180, 194, 194, 202, 202, 236, 236, 236, 236, 242, 242, 251, 251, 270, 270, 272, 272, 287, 287, 297, 297, 312, 312, 315, 315, 342, 342, 354, 354, 371, 371, 373, 373, 393, 393, 405, 405, 414, 414, 420, 420, 424, 424, 427, 427, 442, 442, 476, 476, 484, 484, 492, 492, 559, 559, 563, 563, 603, 603, 607, 607, 612, 612, 618, 618, 635, 635, 636, 636, 851, 851, 851, 851, 860, 860, 861, 861], "q = (1/2, 1/2, 1/2)": [78, 78, 78, 78, 93, 93, 93, 93, 106, 106, 106, 106, 128, 128, 128, 128, 133, 133, 133, 133, 160, 160, 160, 160, 172, 172, 172, 172, 181, 181, 181, 181, 198, 198, 198, 198, 231, 231, 231, 231, 252, 252, 252, 252, 266, 266, 266, 266, 288, 288, 288, 288, 321, 321, 321, 321, 351, 351, 351, 351, 370, 370, 370, 370, 392, 392, 392, 392, 417, 417, 417, 417, 427, 427, 427, 427, 460, 460, 460, 460, 490, 490, 490, 490, 556, 556, 556, 556, 606, 606, 606, 606, 620, 620, 620, 620, 633, 633, 633, 633, 852, 852, 852, 852, 860, 860, 860, 860]}, "dispersion_cm-1": {"(ζ, 0, 0)": {"ζ = 0": [0, 0, 0, 44, 45, 51, 67, 81, 92, 93, 96, 105, 105, 106, 106, 122, 127, "…", 874, 876, 878, 899, 911], "ζ = 1/4*": [21, 24, 41, 43, 46, 50, 71, 77, 92, 96, 97, 102, 104, 109, 112, "…", 873, 875, 877, 902, 909], "ζ = 1/2": [36, 36, 47, 47, 48, 48, 80, 80, 93, 93, 98, 98, 112, 112, 114, 114, 116, 116, 136, 136, 142, 142, 161, 161, 167, 167, 174, 174, 180, 180, "…", 676, 676, 724, 724, 867, 867, 876, 876, 906, 906]}, "(0, ζ, 0)": {"ζ = 0": [0, 0, 0, 44, 45, 51, 67, 81, 92, 93, 96, 100, 105, 105, 119, 127, 138, "…", 860, 874, 876, 900, 911], "ζ = 1/4*": [30, 36, 62, 70, 79, 82, 85, 90, 93, 96, 100, 101, 107, 120, 122, "…", 851, 870, 877, 892, 907], "ζ = 1/2": [51, 51, 69, 69, 86, 86, 88, 88, 104, 104, 122, 122, 124, 124, 130, 130, 144, 144, 156, 156, 159, 159, 164, 164, 167, 167, 171, 171, 175, 175, "…", 660, 660, 810, 810, 854, 854, 871, 871, 892, 892]}, "(0, 0, ζ)": {"ζ = 0": [0, 0, 0, 44, 45, 51, 67, 81, 92, 93, 96, 100, 105, 105, 106, 119, 127, "…", 860, 874, 876, 899, 911], "ζ = 1/4*": [42, 43, 46, 49, 51, 66, 68, 77, 93, 93, 96, 99, 105, 108, 108, 115, "…", 857, 868, 880, 895, 905], "ζ = 1/2": [48, 48, 54, 54, 71, 71, 81, 81, 84, 84, 97, 97, 114, 114, 115, 115, 123, 123, 125, 125, 151, 151, 153, 153, 158, 158, 174, 174, 183, 183, "…", 643, 643, 815, 815, 822, 822, 883, 883, 893, 893]}}, "density_of_states": {"bin_width_cm-1": 50, "percent_of_modes": [1, 8, 11, 12, 8, 7, 8, 8, 8, 7, 3, 3, 7, 1, 0, 1, 2, 4, 0]}, "mean_frequency_cm-1": 355, "mean_frequency_by_element_cm-1": {"Sr": 139, "Ta": 180, "O": 449}, "debye_temperature_of_the_mean_frequency_K": 681, "widest_gap_cm-1": 41, "branch_groups": [{"branches": 100, "range_cm-1": [0, 678], "kinetic_energy_percent": {"O": 64, "Ta": 24, "Sr": 12}}, {"branches": 8, "range_cm-1": [719, 911], "kinetic_energy_percent": {"O": 98}}], "zero_point_energy_meV_per_atom": 66.0, "vibrational_free_energy_meV_per_atom": {"50 K": 66, "100 K": 64, "200 K": 54, "298 K": 37, "600 K": -52, "1000 K": -226}, "vibrational_entropy_J_per_K_mol_atoms": {"50 K": 1.5, "100 K": 5.3, "200 K": 13.5, "298 K": 20.4, "600 K": 35.4, "1000 K": 47.5}, "isochoric_heat_capacity_J_per_K_mol_atoms": {"50 K": 3.2, "100 K": 8.3, "200 K": 15.4, "298 K": 19.1, "600 K": 23.1, "1000 K": 24.2}, "isochoric_specific_heat_at_298_K_J_per_g_K": 0.316, "mean_on_site_force_constant_N_per_m": {"Sr": 115, "Ta": 506, "O": 227}, "rms_displacement_along_one_axis_at_298_K_Å": {"Sr": 0.08, "Ta": 0.06, "O": 0.077}, "rms_displacement_along_one_axis_at_0_K_Å": {"Sr": 0.04, "Ta": 0.027, "O": 0.055}, "rms_displacement_by_axis_at_298_K_Å": {"Sr": {"a": 0.098, "b": 0.068, "c": 0.072}, "Ta": {"a": 0.058, "b": 0.062, "c": 0.06}, "O": {"a": 0.079, "b": 0.074, "c": 0.078}}}, "structure": {"cell": {"a": 11.044, "b": 7.638, "c": 5.625}, "sites": [["Sr", "4c", 0.0394, 0.25, 0.0378], ["Ta", "8d", 0.1426, 0.5043, 0.5354], ["O", "4c", 0.1461, 0.25, 0.4695], ["O", "4c", 0.3702, 0.25, 0.1384], ["O", "8d", 0.0242, 0.5337, 0.2819], ["O", "8d", 0.2134, 0.0489, 0.859]], "relaxed_in": "r²SCAN", "starting_structure": "a measured one from the Crystallography Open Database"}, "ground_state": {"method": "r²SCAN", "program": "dft", "energy_above_hull_meV_per_atom": 0, "magnetic_order": "none"}, "notes_on_the_results": {"notes": ["The optical frequencies at Γ are without the shift of the longitudinal modes, which takes none above the highest.", "The zone's boundary is listed only where a wave doubles the cell. The softest mode there has 82% of its kinetic energy on Ta and 10% on Sr, and moves the atoms mostly along b. Ta moves furthest."]}, "run_times": {"this_property": ["r²SCAN single point (36 atoms, 32 k-points): 41 s on 4 vCPUs (AMD EPYC).", "r²SCAN single point, 131 runs: from 11 s (36 atoms, 32 k-points) to 61 s (72 atoms, 16 k-points) on 16 vCPUs, summing to 69 min.", "r²SCAN DFPT permittivity and Born charges with their ground state (36 atoms, 24 k-points, further k-points of its own for the field's response): 36 s on 16 vCPUs (AMD EPYC).", "phonopy, phonon spectrum and thermal properties from given force constants (36 atoms): 10 s on 4 vCPUs (AMD EPYC).", "phonopy, phonon density of states from given force constants (36 atoms): 2 s on 4 vCPUs (AMD EPYC).", "phonopy, phonon dispersion from given force constants (36 atoms): 2 s on 4 vCPUs (AMD EPYC).", "Together these used 19 vCPU-hours."]}}